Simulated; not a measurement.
{"formula": "Sr2YRuO6", "space_group": "P2_1/c", "property": "magnetic ordering temperature, exchange couplings and magnons", "method": {"name": "r²SCAN linear response, with a classical Monte Carlo", "program": "The DFT code and UppASD 6.0.2", "known_error": "On insulators it came within a fifth of the measured ordering temperature for 10 of 16 in our first test, but within a quarter for only 3 of 11 in a second, where it gave 0.5 to 5 times the measured one."}, "notes": ["These values belong to the calculated collinear order, which may well not be the real one, and another order would have others.", "The spins are turned slightly, with all the electrons free to relax, and the energy is mapped on E = −Σ J e·e over pairs of unit vectors, so a positive J favours parallel spins.", "The response is on a k-mesh of 64 points, with 212 empty bands and a smearing of 0.05 eV.", "The model leaves out anisotropy, which can hold a collinear order against a small gain.", "The Curie–Weiss temperature is much rougher than an ordering temperature, and can have the wrong sign where couplings compete.", "A coupling's neighbours are the number of such pairs that an atom of its first site has, on average.", "With the same couplings, quantum spins S would have mean-field and Curie–Weiss temperatures (S + 1)/S times as large as these classical ones.", "An element's sites are numbered as they come in the structure.", "The remaining notes are on the crystal's structure and ground state.", "r²SCAN can choose the wrong magnetic order, or give one to a crystal that really has none."], "caution": "Some of these results are doubtful; see the notes after them.", "structure": {"cell": {"a": 5.767, "b": 5.808, "c": 9.97, "beta": 124.98}, "sites": [["Sr", "4e", 0.2584, 0.0339, 0.7507], ["Y", "2a", 0, 0, 0], ["Ru", "2d", 0.5, 0, 0.5], ["O", "4e", 0.1944, 0.0176, 0.2667], ["O", "4e", 0.2694, 0.6998, 0.0375], ["O", "4e", 0.3425, 0.2302, 0.0394]], "relaxed_in": "r²SCAN", "starting_structure": "a calculated one from the Materials Project"}, "values": {"neel_temperature_K": null, "mean_field_temperature_K": null, "curie_weiss_temperature_K": -199, "model_keeps_the_order": false, "magnon_bandwidth_meV": null, "mean_spins_with_what_they_induce_μB": {"Ru": 2.92}, "chief_couplings": [{"pair": "Ru–Ru", "distance_Å": 5.77, "neighbours": 6, "spins": "67% opposed", "J_meV": -4.31}, {"pair": "Ru–Ru", "distance_Å": 5.8, "neighbours": 2, "spins": "parallel", "J_meV": -5.89}, {"pair": "Ru–Ru", "distance_Å": 5.8, "neighbours": 4, "spins": "opposed", "J_meV": -3.61}, {"pair": "Ru–Ru", "distance_Å": 8.18, "neighbours": 4, "spins": "parallel", "J_meV": 0.11}]}, "measured": ["The measured magnetic order is antiferromagnetic, in a type I fcc pattern, by neutron diffraction, at low temperature (quoted by Thompson et al., Physical Review B, 2016).", "The measured Néel temperature is 32 K, the upper of two magnetic transitions, by SQUID magnetometry, on a single crystal (Chen et al., arXiv:1011.3293, 2010).", "The measured Weiss temperature is −292 K (quoted by Sharma et al., arXiv:2002.10985, 2020).", "A real order can be non-collinear, or repeat over a longer distance than any of the few arrangements that are calculated.", "A measured Weiss temperature is the intercept of a fit, and depends on the range that is fitted and on the crystal field as well as on the exchange.", "Measured: Curie-Weiss temperature -292 K."], "ground_state": {"method": "r²SCAN", "program": "dft", "energy_above_hull_meV_per_atom": 0, "magnetic_order": "antiferromagnetic"}, "notes_on_the_results": {"notes": ["In this calculation it is an insulator. The moments on O2 (0.11 μB) and O3 (0.10 μB) count as induced, and not as spins.", "All of one atom's couplings add up to: Ru +12.4 meV. In such a sum each counts as positive where it favours this order. The model fades them out between 7 and 14 Å, and each sum is of the faded ones, though the chief couplings are given whole. In the model, parallel spins lie 32 meV per spin above this order, with the structure held.", "Cooled in UppASD, the model ends in another collinear order, 4.4 meV per spin below this order. That gain is 41.4% of the cooled state's energy. In that state the Ru–Ru pairs at 5.77 Å that are opposed in this order have a mean cosine of 0.00, and the Ru–Ru pairs at 5.80 Å that are parallel in this order have a mean cosine of −1.00.", "In a classical Monte Carlo (UppASD) the cooled state orders at 39 K, against 82 K in mean field. Since that state isn't the collinear order that was calculated, neither of its temperatures is given as a value. Couplings from small turns may not hold so far from the calculated order, so they suggest only that turning some spins would lower it.", "The remaining notes are on the crystal's structure and ground state.", "Without a U, the gap in r²SCAN of a compound with moments on an open d shell can be several times too narrow.", "The ground state leaves out spin–orbit coupling, which is strong on Ru, and can change or remove the moments, and with them the order and any gap."]}, "run_times": {"this_property": ["r²SCAN single point (20 atoms, 60 k-points, spin-polarised, light settings): 15 s on 16 vCPUs (AMD EPYC).", "r²SCAN single point with exchange couplings (20 atoms, 64 k-points, spin-polarised): 2.9 min on 16 vCPUs (AMD EPYC).", "UppASD, classical Heisenberg Monte Carlo temperature scan with the model's ground state (2 spins and 78 couplings per cell, supercells of some thousands of spins): 39 s on 16 vCPUs (AMD EPYC).", "Together these used 61 vCPU-minutes."]}}